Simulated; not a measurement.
{"formula": "Ba2CaBi2", "space_group": "Ibam", "property": "spin–orbit splittings at the band edges", "method": {"name": "r²SCAN with spin–orbit coupling", "program": "dft", "known_error": "In our tests on 11 semiconductors with no atom heavier than tellurium, r²SCAN's split-off energies were typically 5% under the measured ones (in Carrier and Wei, arXiv:cond-mat/0403409), while its gaps are usually too narrow, and its spin splittings have had only one test against measurement (Sakano et al., arXiv:1205.3005)."}, "notes": ["The bands, and so the gap, were made self-consistent with spin–orbit coupling, with no atom moved.", "The crystal has an inversion, which with time reversal keeps every level twofold, so no band's spins are split.", "Coordinates of k are in the reciprocal axes of the conventional cell.", "The remaining notes are on the crystal's structure and ground state.", "The ground state's two gaps alone don't show whether spin–orbit coupling has inverted the bands.", "Without spin–orbit coupling, the gap in r²SCAN+rVV10 of a compound of Pb, Bi or Po can be far wider than the real one, as it is in PbTe and Bi₂Te₃.", "With spin–orbit coupling a gap in r²SCAN+rVV10 is usually too narrow, unless the bands are inverted, so it needn't be nearer the real one than the gap without."], "caution": "Some of these results are doubtful; see the notes after them.", "values": {"r²SCAN_gap_without_the_coupling_eV": 0.9, "r²SCAN_gap_with_the_coupling_eV": 0.62, "valence_top_at": "zone-boundary point k = (0, 1, 0)", "conduction_bottom_at": "zone-boundary point k = (0, 1, 0)", "valence_spin_splitting_meV": 0, "valence_spin_splitting_coefficient_α_eV_Å": 0, "conduction_spin_splitting_meV": 0, "conduction_spin_splitting_coefficient_α_eV_Å": 0}, "structure": {"cell": {"a": 8.389, "b": 14.121, "c": 7.315}, "sites": [["Ba", "8j", 0.1563, 0.3559, 0], ["Ca", "4a", 0, 0, 0.25], ["Bi", "8j", 0.2393, 0.1128, 0]], "relaxed_in": "r²SCAN+rVV10", "starting_structure": "a calculated one from the Alexandria database"}, "ground_state": {"method": "r²SCAN+rVV10", "program": "dft", "energy_above_hull_meV_per_atom": 28, "magnetic_order": "none"}, "notes_on_the_results": {"notes": ["In so narrow a gap the coupling may have inverted the bands, which this calculation doesn't check.", "Without the coupling, neither edge is a threefold level that lies clear of the other bands, so no split-off energy is given.", "The remaining notes are on the crystal's structure and ground state.", "Another structure of this formula, one from Alexandria in space group Cmc2_1, lies 26 meV per atom below the crystal."]}, "run_times": {"this_property": ["r²SCAN single point, 2 runs (10 atoms): 11 s (32 k-points) and 21 s (5×5×5 k-mesh) on 4 vCPUs (AMD EPYC).", "r²SCAN single point with band energies (10 atoms, 32 k-points, bands at 59 k-points): 12 s on 16 vCPUs (AMD EPYC).", "r²SCAN single point with band energies (10 atoms, 32 k-points, bands at 12 k-points): 14 s on 4 vCPUs (AMD EPYC).", "r²SCAN+SOC single point with band energies (10 atoms, 32 k-points, with a search for the band edges over many further k-points): 16 s on 16 vCPUs (AMD EPYC).", "Together these used 11 vCPU-minutes."]}}